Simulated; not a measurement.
{"formula": "La3CuO6", "space_group": "Cmc2_1", "property": "band gap", "method": {"name": "HSE06, without phonons or spin–orbit coupling", "program": "dft", "known_error": "In our tests on nine magnetic oxides of copper, HSE06's gap was always wider than the measured one, by 1.4 eV on average."}, "notes": ["The least direct gap is taken within one spin.", "HSE06's band edges were sought on its k-mesh, at points where the ground state's bands lie at or near their edges, and where its own levels pointed to a narrower gap. So a place that symmetry doesn't fix is usually taken from those bands, and is only rough.", "Coordinates of k are in the reciprocal axes of the conventional cell.", "The remaining notes are on the crystal's structure and ground state.", "r²SCAN can choose the wrong magnetic order, or give one to a crystal that really has none."], "values": {"band_gap_eV": 2.13, "gap_type": "indirect", "valence_top_at": "near k = (0.58, 0, 0)", "conduction_bottom_at": "near k = (0.5, 0, 0.45)", "least_direct_gap_eV": 2.21, "least_direct_gap_at": "near k = (0.58, 0, 0)"}, "structure": {"cell": {"a": 9.367, "b": 11.782, "c": 5.731}, "sites": [["La", "4a", 0, 0.1058, 0], ["La", "8b", 0.1941, 0.3924, 0.036], ["Cu", "4a", 0, 0.3112, 0.5675], ["O", "4a", 0, 0.2865, 0.2427], ["O", "4a", 0, 0.4522, 0.7315], ["O", "8b", 0.1499, 0.2424, 0.7395], ["O", "8b", 0.159, 0.0108, 0.2718]], "relaxed_in": "r²SCAN", "starting_structure": "a calculated one from the Alexandria database"}, "ground_state": {"method": "r²SCAN", "program": "dft", "energy_above_hull_meV_per_atom": 85, "band_gap_eV": 0.69, "magnetic_order": "ferromagnetic"}, "notes_on_the_results": {"notes": ["Both edges belong to the minority spin.", "The remaining notes are on the crystal's structure and ground state.", "Another structure of this formula, one from OQMD in space group P2/m, lies 83 meV per atom below the crystal."]}, "run_times": {"this_property": ["HSE06 single point with band energies (20 atoms, 36 k-points, bands at 8 k-points, spin-polarised): 3.1 min on 16 vCPUs (AMD EPYC)."]}}